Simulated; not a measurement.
{"formula": "Ta3SeBr4Cl3", "space_group": "P3m1", "property": "refractive index and optical absorption", "method": {"name": "r²SCAN+rVV10 by independent particles, moved to HSE06's gap, without excitons, local fields, phonons or spin–orbit coupling", "program": "dft", "known_error": "In our tests on 54 crystals with direct gaps over 1.2 eV, it missed the refractive index measured below the gap by 3% on average, while Abbe numbers were about a quarter too high, and absorption near the edge was often only half the measured."}, "notes": ["Local fields would lower the index and the absorption most for light polarised perpendicular to its layers. In our tests on four layered semiconductors, that index less the one within the layers was 0.2 to 0.6 too high, so a large birefringence may be half the real one, and a small one many times too small or of the wrong sign.", "The onsets share the error of HSE06's gap. We have no test on such crystals, and in our tests on other compounds of early transition metals HSE06 was usually wider than the measured gap, mostly an edge of absorption, by 0.4 to 1.0 eV."], "caution": "The crystal's structure or ground state is in some doubt; see the notes after the results.", "values": {"refractive_index_at_long_wavelengths": 2.52, "electronic_permittivity": 6.37, "refractive_index_at_589_nm": 2.3, "refractive_index_at_589_nm_by_polarisation": {"across c": 2.23, "along c": 2.46}, "birefringence_at_long_wavelengths": 0.37, "birefringence_at_589_nm": 0.226, "abbe_number": null, "onset_of_direct_absorption_at_1_per_μm_eV": 1.64, "onset_above_band_gap_eV": 0.0, "onset_of_direct_absorption_at_10_per_μm_eV": 1.81, "direct_absorption_at_589_nm_per_μm": 6.7, "efficiency_of_an_ideal_solar_cell_0.5_μm_thick_by_direct_absorption_percent": 25.8}, "structure": {"cell": {"a": 7.012, "c": 6.322}, "sites": [["Ta", "3d", 0.1346, 0.8654, 0], ["Se", "1a", 0, 0, 0.3021], ["Br", "1b", "1/3", "2/3", 0.7701], ["Br", "3d", 0.502, 0.498, 0.225], ["Cl", "3d", 0.8349, 0.1651, 0.754]], "relaxed_in": "r²SCAN+rVV10", "starting_structure": "a calculated one, made by putting other elements into a structure from the Materials Project or the Crystallography Open Database and relaxing it with the learned potential PET-OMat"}, "ground_state": {"method": "r²SCAN+rVV10", "program": "dft", "energy_above_hull_meV_per_atom": 0, "magnetic_order": "none"}, "notes_on_the_results": {"notes": ["Every transition is moved up by 0.60 eV, which makes the least direct gap 1.64 eV, as in HSE06. That is also its band gap.", "The transition across r²SCAN+rVV10's least direct gap, at M, is weak: its Kane energy 2|p|²/m is 0.11 eV, as a mean over polarisations (0.17 across c and 0.00 along c). The first transition at that point whose mean Kane energy is 1 eV or more lies 2.65 eV higher.", "Some polarisation reaches 1 per μm at 1.64 eV, and each has done so by 2.46 eV. But they don't all reach it at once until 2.72 eV. By axis, it is first reached at 1.64 eV across c and 2.45 eV along c.", "Up to 9 eV, the mean ε₂, smoothed by 0.1 eV, has 8 peaks, of which the lowest in energy and the most prominent are 2.9 at 1.9 eV, 2.5 at 2.9 eV, 6.9 at 4.5 eV and 6.9 at 7.8 eV.", "Light of 589 nm lies above the direct gap, so the index there is the real part of a complex one, which we haven't tested and which can change fast with the wavelength. The mean index doesn't rise from 656 nm to 486, where it is 2.69 and 2.69, so it has no Abbe number.", "Sunlight (AM1.5G) offers 24.4 mA/cm² above the band gap of 1.64 eV, of which a film 500 nm thick on a mirror, with no reflection at its front, absorbs 21.0. With only the radiative loss of a perfect absorber with that gap, a film's efficiency would be 25.8%.", "The remaining notes are on the crystal's structure and ground state.", "At its size, the gap in r²SCAN+rVV10 is typically 20 to 40% too narrow, by our tests, and can be under half the real one."]}, "run_times": {"this_property": ["HSE06 single point with band energies (11 atoms, 80 k-points, bands at 4 k-points): 68 s on 16 vCPUs (Intel Xeon).", "r²SCAN+rVV10 single point with independent-particle optics (11 atoms, 80 k-points, 117 bands, k·p interpolation between the k-points): 69 s on 4 vCPUs (Intel Xeon).", "r²SCAN+rVV10 single point with independent-particle optics (11 atoms, 80 k-points, 1 k-point for the optics, 32 empty bands): 1.7 min on 4 vCPUs (Intel Xeon).", "Together these used 29 vCPU-minutes."]}}